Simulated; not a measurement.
{"material": "P6/mmm TiB₂(10-12) on C2/m NbAs₂(20-1)", "family": "joints between two conductors", "design": {"substrate": "NbAs2", "film": "TiB2", "fit": 1}, "method": "One abrupt interface between two stoichiometric slabs in vacuum, at 0 K, with the film strained to the substrate. Indices are on the axes of each space group's standard setting. Each crystal was relaxed beforehand in r²SCAN+rVV10 in VASP. The learned potential PET-MAD ranked its faces and endings, and with D3 chose the arrangement, and but for magnetic metals and some other magnets set the film's thinning and inner displacements and each slab's far face, which DFT holds as they are. r²SCAN+rVV10 in our DFT code (PAW, 480 eV, dipole correction) relaxed up to 6 Å on each side of the interface, and the same atoms of each slab alone, for up to three pairs of endings. The values are those of the pair with the highest work of separation less the cost of its two cuts, which is the potential's less what the bare slabs gain in DFT.", "check_against_measurements": {"summary": "The works were compared with published values for 30 pairs. The 6 pairs of solid elements, whose values rest on estimated surface energies, were 0.27 J/m² off (root mean square), but the 24 of a metal on a carbide, nitride or boride, mostly measured as liquid drops and then raised by 28% (the median by which the solid metals' calculated surface energies exceed their liquids' measured surface tensions), were 1.3 J/m² too high on average, and their differences hardly beat predicting none (1.15 against 1.26 J/m²). The work functions of 41 faces, nearly all of elements, were 0.31 eV off, and 0.11 eV too low on average. Works between other compounds, and the distance, are unchecked. About a fifth of the library was added after this comparison: most of its magnets, ordered alloys and semimetals, every crystal of over 24 atoms, and those with Pr, Nd or a noble gas.", "properties": {"work of separation": {"bar": "missed, with an error in a change of 1.18 J/m², against a bar of 0.45 and 1.44 for predicting no change", "least_change_taken_as_resolved": "1.45 J/m²"}, "contact potential": {"bar": "missed, with an error in a change of 0.41 eV, against a bar of 0.30 and 0.82 for predicting no change", "least_change_taken_as_resolved": "0.45 eV"}}}, "warnings": ["Nothing tests how far the two crystals would react in time, or whether this interface could be grown. Other faces, endings or oxygen contents can give very different values."], "caution": "Some of these results are doubtful; see the notes after them.", "substrate": {"formula": "NbAs2", "space_group": "C2/m", "lattice_lengths_A": [9.362, 3.405, 7.82], "face": "(20-1)", "cells_in_the_ending": 1, "outer_planes_before_relaxing": "As₂, Nb at 0.8 Å, Nb at 1.9 Å, As₂ at 2.6 Å", "on_the_relaxed_bare_face": "each element's outermost atom lies at a depth of 0.0 Å for As and 0.8 Å for Nb", "bare_work_function_eV": 5.06}, "film": {"formula": "TiB2", "space_group": "P6/mmm", "lattice_lengths_A": [3.026, 3.026, 3.219], "face": "(10-12)", "cells_in_the_ending": 1, "outer_planes_before_relaxing": "Ti, B at 0.5 Å, B at 0.9 Å, Ti at 1.4 Å", "on_the_relaxed_bare_face": "each element's outermost atom lies at a depth of 0.0 Å for Ti and 0.4 Å for B", "note": "The lattice lengths are the unstrained crystal's, and the bare levels the strained film's.", "bare_work_function_eV": 3.44}, "fit": "5 cells of TiB₂(10-12) on 4 of NbAs₂(20-1), with [4-2-2-3] along [010], in 93.4 Å² and 192 atoms; the film is strained by +1.2% and −0.9% in the plane and +0.1% along its normal", "values": {"work_of_separation_J_per_m2": 3.18, "shortest_distance_across_A": 2.08, "contact_potential_eV": -1.63}, "standard_errors": {}, "definitions": {"work_of_separation_J_per_m2": "The energy to part the interface into two relaxed slabs, with the film still strained.", "shortest_distance_across_A": "The shortest distance between an atom of the substrate and one of the film.", "contact_potential_eV": "The film's work function less the substrate's, on the bare faces that join."}, "search": ["the learned potential PET-MAD, with D3's dispersion, relaxed 32 placings of 2 pairs of endings, and has a work of separation of 3.71 J/m² for this one", "NbAs₂ ends, before relaxing and in one cell of its face, in As₂, Nb at 0.8 Å, Nb at 1.9 Å, As₂ at 2.6 Å", "TiB₂ ends, before relaxing and in one cell of its face, in Ti, B at 0.5 Å, B at 0.9 Å, Ti at 1.4 Å"], "other_endings": ["in the same DFT with TiB₂ ending in B, B at 0.5 Å, Ti at 0.9 Å, B at 1.4 Å, which ranks 0.88 J/m² behind: contact potential +0.07 eV and work of separation 2.30 J/m², with a bare work function of 5.13 eV for TiB₂ and B–As nearest across (its joined cell's furthest atom, of As, moved 0.37 Å)"], "bonding": "shortest distance across 2.08 Å (B–As, the film's atom first); contacts within 1.17 times their covalent radii and 0.7 Å of both atoms' shortest: B–As 4.3 per nm² at 2.08–2.22 Å, Ti–As 12.8 per nm² at 2.35–3.08 Å, B–Nb 1.1 per nm² at 2.75 Å, Ti–Nb 4.3 per nm² at 2.91–3.18 Å", "structure": {"cell_A": [[-6.809, 0.0, 0.0], [0.0, -13.717, 0.0], [0.0, 0.0, 38.4]], "symbols": "As As Nb Nb As As As As Nb Nb As As As As Nb Nb As As As As Nb Nb As As As As Nb Nb As As As As Nb Nb As As As As Nb Nb As As As As Nb Nb As As As As Nb Nb As As As As Nb Nb As As As As Nb Nb As As As As Nb Nb As As B B Ti B B Ti B B Ti B B Ti B B Ti B B Ti B B Ti B B Ti B B Ti B B Ti B B Ti B B Ti B B Ti B B Ti B B Ti B B Ti B B Ti B B Ti B B Ti B B Ti B B Ti B B Ti B B Ti B B Ti B B Ti B B Ti B B Ti B B Ti B B Ti B B Ti B B Ti B B Ti B B Ti B B Ti B B Ti B B Ti B B Ti B B Ti B B Ti B B Ti", "substrate_atoms": 72, "positions_from_the_learned_potential_A": [[-5.1, -0.67, 7.35], [-5.1, -4.48, 7.55], [-3.4, -2.57, 8.14], [-5.11, -6.58, 9.23], [-3.4, -4.62, 9.81], [-5.1, -1.72, 10.05], [-3.4, -0.01, 11.94], [-3.4, -3.94, 12.16], [-5.11, -1.98, 12.76], [-3.4, -6.01, 13.86], [-5.11, -4.05, 14.46], [-3.4, -1.12, 14.69], [-3.37, -6.27, 16.61], [-5.09, -3.36, 16.82], [-3.37, -1.41, 17.45], [-5.1, -5.43, 18.48], [-3.21, -3.42, 19.3], [-5.21, -0.46, 19.2], [-1.7, -0.67, 7.35], [-1.7, -4.48, 7.55], [-6.81, -2.57, 8.14], [-1.7, -6.58, 9.23], [-0.0, -4.62, 9.81], [-1.7, -1.72, 10.05], [-6.81, -0.01, 11.94], [-6.81, -3.94, 12.16], [-1.7, -1.98, 12.76], [-0.0, -6.01, 13.86], [-1.7, -4.05, 14.46], [-6.81, -1.13, 14.66], [-0.0, -6.26, 16.57], [-1.68, -3.4, 16.81], [-0.01, -1.41, 17.38], [-1.64, -5.45, 18.64], [-6.74, -3.43, 19.2], [-1.55, -0.49, 19.35], [-3.4, -7.53, 7.35], [-3.4, -11.34, 7.55], [-1.7, -9.43, 8.14], [-3.4, -13.44, 9.23], [-1.7, -11.47, 9.81], [-3.4, -8.58, 10.05], [-1.7, -6.87, 11.94], [-1.7, -10.8, 12.16], [-3.4, -8.84, 12.76], [-1.7, -12.87, 13.86], [-3.4, -10.91, 14.46], [-1.71, -7.99, 14.64], [-1.72, -13.16, 16.58], [-3.49, -10.27, 16.75], [-1.78, -8.28, 17.31], [-3.49, -12.29, 18.47], [-1.8, -10.39, 18.93], [-3.45, -7.38, 19.43], [-6.81, -7.53, 7.35], [-6.8, -11.34, 7.55], [-5.11, -9.43, 8.14], [-6.81, -13.44, 9.23], [-5.11, -11.47, 9.81], [-6.81, -8.58, 10.05], [-5.11, -6.87, 11.94], [-5.11, -10.8, 12.16], [-6.81, -8.84, 12.76], [-5.11, -12.87, 13.86], [-0.0, -10.91, 14.46], [-5.1, -7.98, 14.66], [-5.13, -13.17, 16.56], [-6.78, -10.22, 16.76], [-5.05, -8.28, 17.32], [-6.79, -12.23, 18.47], [-5.24, -10.43, 19.75], [-0.04, -7.59, 18.98], [-3.09, -4.8, 31.05], [-3.09, -3.08, 30.77], [-1.13, -4.07, 30.35], [-5.83, -5.13, 29.94], [-5.81, -3.43, 29.51], [-2.42, -1.7, 28.96], [-1.68, -5.51, 28.53], [-1.67, -3.8, 28.08], [-6.42, -4.83, 27.63], [-2.99, -3.13, 27.15], [-2.97, -1.43, 26.7], [-0.9, -2.47, 26.25], [-0.2, -6.25, 25.8], [-0.18, -4.55, 25.35], [-3.56, -2.84, 24.89], [-1.51, -3.88, 24.43], [-1.49, -2.18, 23.96], [-6.24, -3.22, 23.55], [-4.16, -4.26, 23.09], [-5.51, -5.29, 22.7], [-2.11, -3.63, 22.12], [-0.08, -4.62, 21.8], [-0.02, -2.94, 21.27], [-4.89, -3.97, 20.98], [-4.45, -7.54, 31.05], [-4.45, -5.83, 30.77], [-2.49, -6.81, 30.35], [-0.38, -7.87, 29.94], [-0.36, -6.17, 29.51], [-3.79, -4.45, 28.96], [-3.04, -8.25, 28.53], [-3.03, -6.54, 28.08], [-0.97, -7.58, 27.63], [-4.36, -5.87, 27.15], [-4.33, -4.17, 26.7], [-2.26, -5.21, 26.25], [-1.56, -9.0, 25.79], [-1.54, -7.29, 25.35], [-4.92, -5.59, 24.91], [-2.86, -6.63, 24.44], [-2.84, -4.92, 23.99], [-0.79, -5.96, 23.54], [-5.51, -7.01, 23.11], [-0.04, -8.03, 22.62], [-3.43, -6.33, 22.17], [-1.38, -7.35, 21.73], [-1.34, -5.68, 21.25], [-6.13, -6.58, 20.98], [-5.81, -10.28, 31.05], [-5.81, -8.57, 30.77], [-3.85, -9.55, 30.35], [-1.74, -10.62, 29.94], [-1.72, -8.91, 29.51], [-5.15, -7.19, 28.96], [-4.41, -10.99, 28.53], [-4.39, -9.28, 28.08], [-2.33, -10.32, 27.63], [-5.72, -8.62, 27.15], [-5.69, -6.91, 26.7], [-3.63, -7.96, 26.25], [-2.92, -11.74, 25.79], [-2.9, -10.04, 25.34], [-6.28, -8.34, 24.89], [-4.22, -9.37, 24.43], [-4.19, -7.67, 24.0], [-2.14, -8.7, 23.52], [-0.05, -9.74, 23.06], [-1.4, -10.76, 22.58], [-4.78, -9.1, 22.17], [-2.74, -10.07, 21.65], [-2.69, -8.37, 21.24], [-0.63, -9.4, 20.87], [-0.37, -13.03, 31.05], [-0.37, -11.31, 30.77], [-5.22, -12.3, 30.35], [-3.1, -13.36, 29.94], [-3.08, -11.66, 29.51], [-6.51, -9.93, 28.96], [-5.77, -0.02, 28.53], [-5.76, -12.03, 28.08], [-3.7, -13.06, 27.63], [-0.27, -11.36, 27.15], [-0.25, -9.66, 26.7], [-4.99, -10.7, 26.25], [-4.29, -0.76, 25.79], [-4.26, -12.78, 25.33], [-0.83, -11.08, 24.87], [-5.58, -12.12, 24.41], [-5.55, -10.42, 23.97], [-3.5, -11.45, 23.49], [-1.42, -12.49, 23.02], [-2.78, -13.52, 22.58], [-6.14, -11.82, 22.1], [-4.1, -12.86, 21.63], [-4.0, -11.18, 21.2], [-1.98, -12.14, 20.85], [-1.73, -2.05, 31.05], [-1.73, -0.34, 30.77], [-6.58, -1.32, 30.35], [-4.47, -2.39, 29.94], [-4.45, -0.68, 29.51], [-1.06, -12.68, 28.96], [-0.32, -2.76, 28.53], [-0.31, -1.05, 28.08], [-5.06, -2.09, 27.63], [-1.63, -0.39, 27.15], [-1.61, -12.4, 26.7], [-6.35, -13.44, 26.25], [-5.65, -3.51, 25.8], [-5.63, -1.8, 25.34], [-2.2, -0.1, 24.87], [-0.14, -1.14, 24.42], [-0.11, -13.15, 23.95], [-4.86, -0.48, 23.5], [-2.8, -1.53, 23.03], [-4.17, -2.55, 22.64], [-0.74, -0.86, 22.14], [-5.53, -1.9, 21.73], [-5.45, -0.21, 21.26], [-3.46, -1.25, 20.84]], "relaxed_positions_A": [[-5.1, -0.67, 7.35], [-5.1, -4.48, 7.55], [-3.4, -2.57, 8.14], [-5.11, -6.58, 9.23], [-3.4, -4.62, 9.81], [-5.1, -1.72, 10.05], [-3.4, -0.01, 11.94], [-3.4, -3.94, 12.16], [-5.11, -1.98, 12.76], [-3.4, -6.01, 13.86], [-5.11, -4.05, 14.46], [-3.4, -1.11, 14.7], [-3.4, -6.3, 16.62], [-5.11, -3.33, 16.85], [-3.37, -1.38, 17.44], [-5.1, -5.43, 18.45], [-3.28, -3.42, 19.24], [-5.19, -0.4, 19.24], [-1.7, -0.67, 7.35], [-1.7, -4.48, 7.55], [-6.81, -2.57, 8.14], [-1.7, -6.58, 9.23], [-0.0, -4.62, 9.81], [-1.7, -1.72, 10.05], [-6.81, -0.01, 11.94], [-6.81, -3.94, 12.16], [-1.7, -1.98, 12.76], [0.0, -6.01, 13.86], [-1.7, -4.05, 14.46], [-6.81, -1.12, 14.69], [-0.0, -6.29, 16.58], [-1.68, -3.39, 16.84], [-0.02, -1.38, 17.42], [-1.69, -5.44, 18.64], [-6.79, -3.45, 19.24], [-1.61, -0.45, 19.34], [-3.4, -7.53, 7.35], [-3.4, -11.34, 7.55], [-1.7, -9.43, 8.14], [-3.4, -13.44, 9.23], [-1.7, -11.47, 9.81], [-3.4, -8.58, 10.05], [-1.7, -6.87, 11.94], [-1.7, -10.8, 12.16], [-3.4, -8.84, 12.76], [-1.7, -12.87, 13.86], [-3.4, -10.91, 14.46], [-1.7, -7.98, 14.65], [-1.71, -13.15, 16.55], [-3.45, -10.24, 16.76], [-1.76, -8.27, 17.32], [-3.45, -12.27, 18.42], [-1.8, -10.41, 18.98], [-3.46, -7.41, 19.48], [-6.81, -7.53, 7.35], [-6.8, -11.34, 7.55], [-5.11, -9.43, 8.14], [-6.81, -13.44, 9.23], [-5.11, -11.47, 9.81], [-6.81, -8.58, 10.05], [-5.11, -6.87, 11.94], [-5.11, -10.8, 12.16], [-6.81, -8.84, 12.76], [-5.11, -12.87, 13.86], [0.0, -10.91, 14.46], [-5.1, -7.96, 14.69], [-5.13, -13.14, 16.55], [-6.82, -10.2, 16.76], [-5.08, -8.32, 17.4], [-6.81, -12.19, 18.47], [-5.26, -10.45, 19.81], [-0.07, -7.57, 19.05], [-3.06, -4.82, 31.15], [-3.06, -3.1, 30.87], [-1.1, -4.09, 30.45], [-5.8, -5.15, 30.04], [-5.78, -3.45, 29.61], [-2.4, -1.73, 29.06], [-1.66, -5.53, 28.63], [-1.65, -3.82, 28.18], [-6.39, -4.86, 27.73], [-2.97, -3.15, 27.26], [-2.95, -1.45, 26.8], [-0.88, -2.49, 26.35], [-0.18, -6.27, 25.9], [-0.16, -4.57, 25.45], [-3.54, -2.86, 24.98], [-1.48, -3.9, 24.52], [-1.47, -2.2, 24.06], [-6.22, -3.23, 23.63], [-4.14, -4.28, 23.17], [-5.49, -5.31, 22.77], [-2.07, -3.64, 22.23], [-0.05, -4.65, 21.86], [0.01, -2.96, 21.34], [-4.85, -3.99, 21.04], [-4.43, -7.56, 31.15], [-4.43, -5.85, 30.87], [-2.47, -6.83, 30.45], [-0.36, -7.9, 30.04], [-0.34, -6.19, 29.61], [-3.76, -4.47, 29.06], [-3.02, -8.27, 28.63], [-3.01, -6.56, 28.18], [-0.95, -7.6, 27.73], [-4.33, -5.9, 27.26], [-4.31, -4.19, 26.8], [-2.24, -5.24, 26.35], [-1.54, -9.02, 25.89], [-1.52, -7.32, 25.44], [-4.9, -5.61, 25.0], [-2.84, -6.65, 24.52], [-2.82, -4.94, 24.08], [-0.77, -5.98, 23.64], [-5.49, -7.02, 23.17], [-0.03, -8.05, 22.69], [-3.41, -6.35, 22.26], [-1.38, -7.36, 21.79], [-1.34, -5.68, 21.36], [-6.13, -6.59, 21.05], [-5.79, -10.3, 31.15], [-5.79, -8.59, 30.87], [-3.83, -9.58, 30.45], [-1.72, -10.64, 30.04], [-1.7, -8.94, 29.61], [-5.12, -7.21, 29.06], [-4.38, -11.02, 28.63], [-4.37, -9.31, 28.18], [-2.31, -10.34, 27.73], [-5.69, -8.64, 27.26], [-5.67, -6.94, 26.8], [-3.6, -7.98, 26.35], [-2.9, -11.76, 25.88], [-2.88, -10.06, 25.43], [-6.27, -8.36, 24.98], [-4.2, -9.39, 24.51], [-4.18, -7.69, 24.08], [-2.13, -8.72, 23.61], [-0.05, -9.76, 23.13], [-1.39, -10.78, 22.66], [-4.76, -9.12, 22.25], [-2.73, -10.1, 21.74], [-2.68, -8.39, 21.31], [-0.64, -9.42, 20.94], [-0.34, -13.05, 31.15], [-0.34, -11.34, 30.87], [-5.19, -12.32, 30.45], [-3.08, -13.38, 30.04], [-3.06, -11.68, 29.61], [-6.48, -9.96, 29.06], [-5.74, -0.04, 28.63], [-5.73, -12.05, 28.18], [-3.67, -13.09, 27.73], [-0.24, -11.38, 27.26], [-0.22, -9.68, 26.8], [-4.96, -10.72, 26.35], [-4.27, -0.78, 25.88], [-4.24, -12.8, 25.43], [-0.82, -11.1, 24.96], [-5.56, -12.14, 24.5], [-5.54, -10.43, 24.06], [-3.49, -11.46, 23.59], [-1.41, -12.51, 23.11], [-2.77, -13.55, 22.67], [-6.13, -11.85, 22.21], [-4.09, -12.88, 21.75], [-3.99, -11.21, 21.27], [-2.01, -12.16, 20.94], [-1.7, -2.07, 31.15], [-1.7, -0.36, 30.87], [-6.55, -1.35, 30.45], [-4.44, -2.41, 30.04], [-4.42, -0.71, 29.61], [-1.04, -12.7, 29.06], [-0.3, -2.78, 28.63], [-0.28, -1.08, 28.18], [-5.03, -2.11, 27.73], [-1.61, -0.41, 27.26], [-1.58, -12.42, 26.8], [-6.32, -13.47, 26.35], [-5.63, -3.53, 25.9], [-5.61, -1.82, 25.44], [-2.18, -0.12, 24.96], [-0.13, -1.16, 24.52], [-0.1, -13.18, 24.05], [-4.85, -0.5, 23.6], [-2.78, -1.54, 23.11], [-4.14, -2.58, 22.71], [-0.7, -0.88, 22.25], [-5.5, -1.92, 21.81], [-5.42, -0.23, 21.34], [-3.45, -1.26, 20.91]], "largest_force_eV_per_A": 0.04}, "notes_on_the_results": {"warnings": ["NbAs₂ has few states at its Fermi level, which its faces, strain or doping can therefore move, and it's calculated without spin–orbit coupling."]}, "run_times": ["structure search with the learned potential PET-MAD and D3 (192 atoms): 254 s on 16 vCPUs (AMD EPYC).", "r²SCAN+rVV10 relaxation of a slab in our DFT code, 5 runs (72 to 192 atoms): 147 to 1,128 s each on 16 vCPUs (AMD EPYC, Intel Xeon).", "r²SCAN+rVV10 single point of a slab in our DFT code, 2 runs (192 atoms): 525 to 547 s each on 60 vCPUs (AMD EPYC, Intel Xeon).", "r²SCAN+rVV10 single point of a slab in our DFT code, 3 runs (72 to 120 atoms): 200 to 262 s each on 16 vCPUs (AMD EPYC)."]}